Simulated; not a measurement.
{"formula": "AlSb", "space_group": "F-43m", "property": "a dopant's or impurity's charge states, levels and formation energy", "of": {"defect": "Si on Sb's site"}, "series": ["Guests on Sb's site in AlSb (F-43m)", "Si on Sb's site in different crystals"], "results": {"r²SCAN+rVV10": {"method": {"name": "r²SCAN+rVV10 supercell at one k-point, searched from several starting structures in PBEsol, corrected for its size, and set against HSE06's band edges, with the energies of the states that are stable or nearly so from a larger supercell of 128 atoms at four k-points", "program": "VASP 6.6.1 for the supercells and the alignment of the band edges, and our DFT code for the host's permittivities, gap in HSE06 and competing phases, with our own scripts for the search, the relaxations and the size correction", "known_error": "As it's run here, 23 levels of single acceptors were 0.20 eV from measured ones on average, or 48% of their mean depth, and mostly too deep. It gave no value for 1 more, which may be the harder ones. The tests of the method as it's run here weren't blind: the calculation, and our rules for which values count, were refined after results on those cases had been seen, though nothing was fitted to them. With earlier builds and no larger supercell, a blind test missed our pass mark on 15 acceptors, whose depths were 0.20 eV from measured ones on average (75% of the mean depth), and mostly too large. Formation energies were checked only for 8 interstitial 3d metals in Si, and were 0.43 eV (16%) from measured ones on average, and mostly too low.", "formation_energies": "They are VASP's, all raised by 0.06 eV, which is our DFT code's difference from it on single points at a charge of −1, each with its own elements. That is because VASP's PAW files here are lighter."}, "values": {"host_band_gap_in_HSE06_eV": 1.76, "stable_charges": [0, -1], "transition_levels": [{"charges": "0/-1", "rests_on": "a hydrogen-like model with r²SCAN's band mass", "above_valence_band_eV": 0.06, "below_conduction_band_eV": 1.7, "kind": "shallow acceptor"}], "formation_energy_with_fermi_level_at_valence_band_top_eV": {"0": 1.19, "-1": 1.24}, "formation_energy_with_fermi_level_in_mid_gap_eV": 0.37, "growth_for_these_energies": {"favours_the_defect": "most", "chemical_potentials_from_elements_at_0_K_eV": {"Si": 0.0, "Sb": -0.48}, "in_equilibrium_with": ["elemental Al", "elemental Si"]}}, "bader_charges": {"method": "Bader's partition of r²SCAN+rVV10's density in our DFT code, on VASP's structures and spins, in units of e. They are usually much smaller than formal charges.", "by_the_cell's_charge": {"−1": {"guest": -2.29, "atom_that_it_replaces": -1.84, "nearest_neighbours": [{"element": "Al", "count": 4, "mean_charge": 1.83, "in_the_perfect_crystal": 1.84}]}}}, "second_code": {"method": "Our DFT code repeated the stable states in r²SCAN+rVV10 as single points on VASP's structures and spins, with its own PAW files and its own energies of the elements. It then searched each for a lower electronic state, with the spin free and the atoms held. The structures, the band edges, any change in a larger supercell and any hydrogen-like estimate are taken from the first calculation, so those aren't checked.", "formation_energy_from_the_elements_in_mid_gap": {"VASP_eV": 0.79, "dft_eV": 0.84, "difference_as_percent": 6.8}, "search_by_charge": {"−1": "It found no state more than 0.05 eV lower."}}}, "HSE06": {"method": {"name": "HSE06 supercell at one k-point, with the atoms relaxed from where r²SCAN+rVV10 left them after a search in PBEsol, and corrected for its size, with r²SCAN+rVV10's changes of energy in a larger supercell of 128 atoms at four k-points", "program": "Our DFT code, after the semilocal runs in VASP 6.6.1, with our own scripts for the search, the relaxations and the size correction", "known_error": "As it's run here, 22 levels of single acceptors were 0.12 eV from measured ones on average, or 29% of their mean depth. It gave no value for 2 more, which may be the harder ones. The tests of the method as it's run here weren't blind: the calculation, and our rules for which values count, were refined after results on those cases had been seen, though nothing was fitted to them."}, "values": {"host_band_gap_eV": 1.76, "stable_charges": [0, -1], "transition_levels": [{"charges": "0/-1", "rests_on": "a hydrogen-like model with r²SCAN's band mass", "above_valence_band_eV": 0.06, "below_conduction_band_eV": 1.7, "kind": "shallow acceptor"}]}}, "DD-RSH-CAM": {"method": {"name": "DD-RSH-CAM supercell at one k-point, with the atoms relaxed from where r²SCAN+rVV10 left them after a search in PBEsol, and corrected for its size, with r²SCAN+rVV10's changes of energy in a larger supercell of 128 atoms at four k-points", "program": "Our DFT code, after the semilocal runs in VASP 6.6.1, with our own scripts for the search, the relaxations and the size correction", "known_error": "As it's run here, 20 levels of single acceptors were 0.53 eV from measured ones on average, or 122% of their mean depth, and mostly too deep. We count that as a miss. It gave no value for 4 more, which may be the harder ones. The tests of the method as it's run here weren't blind: the calculation, and our rules for which values count, were refined after results on those cases had been seen, though nothing was fitted to them."}, "values": {"host_band_gap_eV": 1.79, "stable_charges": [0, -1], "transition_levels": [{"charges": "0/-1", "rests_on": "a hydrogen-like model with r²SCAN's band mass", "above_valence_band_eV": 0.06, "below_conduction_band_eV": 1.74, "kind": "shallow acceptor"}]}}}, "agreement": "The functionals r²SCAN+rVV10, HSE06 and DD-RSH-CAM agree that this defect can turn negative (an acceptor level), and that it is stable at a charge of 0 and −1. A level counts here however deep it is, and needn't dope the crystal. The one level that can be compared is (0/−1): r²SCAN+rVV10, HSE06 and DD-RSH-CAM make it shallow by the same hydrogen-like model, and differ by under 1% of the gap. These results aren't independent: the hybrids start from r²SCAN+rVV10's structures and spins, or from each other's, and try no other charge, and r²SCAN+rVV10 takes HSE06's band edges.", "formation_energy_from_the_elements_in_mid_gap": {"about": "The guest comes from its element at 0 K, and any atom that it replaces returns to its own, so no compound limits their chemical potentials. The Fermi level is in the middle of HSE06's gap, and each method has its own lowest charge there. The elements have r²SCAN's structures and magnetic orders in each method, but for weak moments and moves worth under 0.05 eV, and any change that r²SCAN found in a larger supercell is added in each. Unless it's noted otherwise, the r²SCAN and rev-vdW-DF2 values are VASP's, shifted by our DFT code's difference from it on single points in r²SCAN. The HSE06 value comes from the same code and supercells as its levels, with no dispersion forces. The rev-vdW-DF2 value comes from single points in VASP on r²SCAN's structures and spins, at each charge within 0.5 eV of the lowest in r²SCAN. HSE06's and rev-vdW-DF2's formation energies haven't been checked against measurements.", "r²SCAN+rVV10": {"program": "VASP, shifted towards our DFT code", "charge": -1, "energy_eV": 0.84}, "HSE06": {"program": "our DFT code", "charge": -1, "energy_eV": 0.81, "by_charge_with_fermi_level_at_valence_band_top_eV": {"−1": 1.69}}, "rev-vdW-DF2": {"program": "VASP, shifted towards our DFT code", "charge": -1, "energy_eV": 0.53}, "agreement": {"on_the_sign": "they agree", "spread_eV": 0.31, "spread_as_percent_of_the_mean_size": 43}}, "explaining_quantities": {"about": "These are for the first supercell, and the charges that came out stable, except those whose energy is only an estimate. Each functional relaxes from the last one's structure, and stops once it's predicted to gain under 8 meV more (16 in r²SCAN, after its first step), so distances may be a few hundredths of an Å off its own minimum, or still the last one's. One k-point can split bonds that should be equal, by as much as 6% for a soft centre in a narrow gap, and so a splitting of that size doesn't show a real distortion. A guest's move off its site may be false too. Orbitals are Kohn–Sham ones at the supercell's one k-point, which misses the band edges, and count from that functional's own valence-band top with no correction for the cell's charge, so they aren't transition levels. The nearest atoms needn't all be bonded.", "host_band_edges_on_r²SCAN+rVV10's_structure_with_the_mean_potentials_aligned": {"r²SCAN+rVV10": {"valence_band_top_eV": 0.0, "conduction_band_bottom_eV": 1.42}, "HSE06": {"valence_band_top_eV": -0.26, "conduction_band_bottom_eV": 1.49}}, "host_static_permittivity_in_r²SCAN_principal_values": [11.5, 11.5, 11.5], "r²SCAN+rVV10": {"moments_and_shares": "within VASP's atomic spheres", "nearest_atoms_of_the_replaced_atom_Å": {"Al": [2.67, 2.67, 2.67, 2.67]}, "by_charge": {"-1": {"no_atom_moved_in_this_functional": true, "nearest_atoms_Å": {"Al": [2.46, 2.45, 2.46, 2.46]}, "guest_off_its_site_Å": 0.02, "largest_move_of_a_host_atom_Å": 0.22, "the_cell's_moment_μB": 0, "highest_filled_orbital": {"eV": -0.01, "percent_on_the_guest": 4}, "lowest_empty_orbital": {"eV": 1.76, "percent_on_the_guest": 0}}}}, "HSE06": {"moments_and_shares": "Hirshfeld's and Voronoi's, in our DFT code", "nearest_atoms_of_the_replaced_atom_Å": {"Al": [2.67, 2.67, 2.67, 2.67]}, "by_charge": {"-1": {"no_atom_moved_in_this_functional": true, "nearest_atoms_Å": {"Al": [2.46, 2.45, 2.46, 2.46]}, "guest_off_its_site_Å": 0.02, "largest_move_of_a_host_atom_Å": 0.22, "the_cell's_moment_μB": 0, "highest_filled_orbital": {"eV": -0.06, "percent_on_the_guest": 4}, "lowest_empty_orbital": {"eV": 2.11, "percent_on_the_guest": 2}}}}, "DD-RSH-CAM": {"moments_and_shares": "Hirshfeld's and Voronoi's, in our DFT code", "nearest_atoms_of_the_replaced_atom_Å": {"Al": [2.67, 2.67, 2.67, 2.67]}, "by_charge": {"-1": {"no_atom_moved_in_this_functional": true, "nearest_atoms_Å": {"Al": [2.46, 2.45, 2.46, 2.46]}, "guest_off_its_site_Å": 0.02, "largest_move_of_a_host_atom_Å": 0.22, "the_cell's_moment_μB": 0, "highest_filled_orbital": {"eV": -0.06, "percent_on_the_guest": 4}, "lowest_empty_orbital": {"eV": 2.14, "percent_on_the_guest": 2}}}}}, "structure": {"host": {"relaxed_in": "r²SCAN+rVV10", "relaxed_by": "our DFT code", "cell": {"a": 6.158}, "sites": [["Al", "4a", 0, 0, 0], ["Sb", "4c", 0.25, 0.25, 0.25]], "starting_structure": "a measured one from the Crystallography Open Database"}, "defect_in_r²SCAN+rVV10": {"supercell_vectors_Å": [[9.237, 0.0, -9.237], [0.0, 9.237, -9.237], [9.237, 9.237, 0.0]], "the_16_nearest_atoms_from_the_guest_by_charge_Å": {"-1": [["Al", 1.43, 1.39, -1.43], ["Al", -1.43, 1.39, 1.42], ["Al", -1.41, -1.44, -1.41], ["Al", 1.41, -1.44, 1.41], ["Sb", -0.03, 3.03, 3.05], ["Sb", 3.05, 3.03, -0.03], ["Sb", 3.05, -0.05, 3.04], ["Sb", -3.05, 3.04, 0.02], ["Sb", 0.03, 3.04, -3.06], ["Sb", -3.05, -0.05, -3.05], ["Sb", -3.06, 0.0, 3.06], ["Sb", 0.02, -3.07, 3.05], ["Sb", -3.05, -3.07, -0.02], ["Sb", 3.06, 0.0, -3.06], ["Sb", -0.02, -3.07, -3.06], ["Sb", 3.05, -3.07, 0.01]]}}}, "notes": {"on all the methods": ["Charges from +1 to −1 were calculated, in a supercell of 54 atoms whose images lie 13.1 Å apart. There, at one mean-value k-point, away from Γ, VASP relaxed twelve defect structures with PBEsol, and then, with r²SCAN+rVV10, the best at each charge that the defect held. A relaxation stops, often at its first step in the second functional, once it is predicted to gain under 4 meV more in the first or 8 meV in the second (16 after its first step), and that gain is counted. One that runs out of steps may have up to 50 meV left. The size correction (after Kumagai and Oba) uses a static permittivity of 11.5. Of the structures in PBEsol, 4 began from random distortions, at a charge of −1. Where PBEsol left other forms near the best there, the lowest few were relaxed in r²SCAN+rVV10 too. That stage found no clearly lower state that is counted.", "At a charge of −1, it has 4 Al at 2.46 Å, where Sb had 4 Al at 2.67 Å.", "Only the nearest neighbours are listed, so longer bonds may be left out.", "Every value leaves out spin–orbit coupling, which in r²SCAN+rVV10 narrows the host's gap by 0.21 eV (14%).", "The host was relaxed with its symmetry kept. On a coarser k-mesh that both codes took, VASP's gap with the supercell's PAW files differs from our DFT code's in HSE06 by +0.052 eV (+3.0%), and in DD-RSH-CAM by +0.204 eV (+11.4%). The conduction-band bottom is set by our DFT code's gap, so depths below it from VASP's cells would change by as much against VASP's own.", "DD-RSH-CAM's share of exact exchange comes from the electronic permittivity in r²SCAN, and wasn't made self-consistent. Fitted to the screening in the random-phase approximation on r²SCAN's bands, its inverse range is 1.14 Å⁻¹.", "The search can still miss a lower structure. In 91 settled defects of a random sample, twelve further random starting structures at each charge that they held lowered the least energy at some Fermi level by over 0.1 eV in 11, in r²SCAN's first supercell. The median of those falls was 0.4 eV (17% of the gap), and the largest 1.9 eV. Counting unstable charges too, 27 of 424 states fell by over 0.1 eV. This record's values include no such further random structures.", "To scale any error here, 0.1 eV is 5.7% of this crystal's gap in HSE06. The tests and other runs of ours that the methods' notes cite mostly used earlier builds of the programs."], "on r²SCAN+rVV10": ["Aligned by the mean electrostatic potential, HSE06's valence-band top lies 0.26 eV below r²SCAN+rVV10's, and its conduction-band bottom 0.07 eV above r²SCAN+rVV10's, whose gap is 1.42 eV with the supercell's settings. Unless it is said below, a deep level stays put while those edges move, so its depth changes by that edge's shift.", "With r²SCAN+rVV10, VASP also relaxed the states that are stable or nearly so in a larger supercell, of 128 atoms whose images lie 17.4 Å apart, and corrected them likewise. That changed their energies by −0.02 eV at −1. In that cell they and the perfect crystal were last relaxed with four k-points in place of one, which by itself changed their energies by up to 0.01 eV. The results include those changes, while the structures are the first cell's. Any other charge takes the change of the nearest one that was repeated. Counting from the valence-band top, the first cell alone gave (0/−1) shallow, about 0.055 eV from the valence-band top by a hydrogen-like model.", "The level (0/−1) is shallow: no deeper state of its hole was found by a search that began in PBEsol, and a hydrogen-like model with a calculated band mass of 0.54 free-electron masses binds it by roughly 0.055 eV.", "With the Fermi level less than 0.51 eV below the conduction-band bottom its energy is below zero, so it would form until it had pushed the Fermi level back.", "The chemical potentials rest on energies at 0 K in r²SCAN+rVV10, by our DFT code, of the elements, the host and any competing phases, each relaxed within its symmetry and searched for lower magnetic states in small cells. Those phases were picked from lists of known and predicted crystals by earlier calculations and learned potentials' estimates, so one may have been missed. Unmeasured cells that seem to be only the host with a little of the guest weren't counted."], "on HSE06": ["Our DFT code then relaxed the perfect cell and two of the defect's structures in HSE06, on the same lattice but without dispersion forces. The perfect cell's atoms hardly moved. The valence-band top is the perfect cell's highest level, moved by HSE06's step from its k-point to the true top, and the gap of 1.8 eV is HSE06's by our DFT code.", "At each structure's end our DFT code searched for a lower electronic state, with the net spin free. The atoms were held in that search, so it can miss a state that is lower only once they have moved. For the states that count it found none more than 0.03 eV lower.", "With r²SCAN+rVV10, VASP also relaxed the states that are stable or nearly so in a larger supercell, of 128 atoms whose images lie 17.4 Å apart, and corrected them likewise. That changed their energies by −0.02 eV at −1. In that cell they and the perfect crystal were last relaxed with four k-points in place of one, which by itself changed their energies by up to 0.01 eV. HSE06 wasn't run in that cell, and its energies at those charges are given the same changes. Any other charge takes the change of the nearest one that was repeated.", "As the Fermi level rises through the gap, the defect's charge goes from 0 to −1. (0/−1) is shallow: no deeper state of its hole was found, and a hydrogen-like model with a calculated band mass of 0.54 free-electron masses binds it by roughly 0.055 eV. No positive state was found to be stable in the gap.", "Counting from the valence-band top, the study from r²SCAN+rVV10's energies, in the same gap, has (0/−1) shallow, about 0.055 eV from the valence-band top by a hydrogen-like model.", "In HSE06 some of the charge is in a band at a charge of 0, so that state is left out.", "The defect's own relaxation in HSE06 gained 0.00 eV at −1.", "These further numbers aren't settled. A state at a charge of 0 isn't counted, since some of the charge is in a band. If it is counted, then by HSE06's own states, at 0 and −1, (0/−1) lies 0.15 eV above the valence-band top. The energy of so spread a hole depends on the cell. At its one k-point, the perfect crystal's highest filled level lies 0.14 eV below the valence-band top, and the hole gains up to 0.08 eV by exchange with itself.", "A shallow level's depth isn't the hybrid's own, since the model takes the mass and permittivity that the study in r²SCAN used."], "on DD-RSH-CAM": ["Our DFT code then relaxed the perfect cell and two of the defect's structures in DD-RSH-CAM, on the same lattice but without dispersion forces. The perfect cell's atoms hardly moved. The valence-band top is the perfect cell's highest level, moved by DD-RSH-CAM's step from its k-point to the true top, and the gap of 1.8 eV is DD-RSH-CAM's by our DFT code. DD-RSH-CAM's share of exact exchange falls from 100% at short range to 10% at long range, which is the inverse of the crystal's electronic permittivity, and is half way between at 0.4 Å.", "At each structure's end our DFT code searched for a lower electronic state, with the net spin free. The atoms were held in that search, so it can miss a state that is lower only once they have moved. For the states that count it found none more than 0.03 eV lower.", "With r²SCAN+rVV10, VASP also relaxed the states that are stable or nearly so in a larger supercell, of 128 atoms whose images lie 17.4 Å apart, and corrected them likewise. That changed their energies by −0.02 eV at −1. In that cell they and the perfect crystal were last relaxed with four k-points in place of one, which by itself changed their energies by up to 0.01 eV. DD-RSH-CAM wasn't run in that cell, and its energies at those charges are given the same changes. Any other charge takes the change of the nearest one that was repeated.", "As the Fermi level rises through the gap, the defect's charge goes from 0 to −1. (0/−1) is shallow: no deeper state of its hole was found, and a hydrogen-like model with a calculated band mass of 0.54 free-electron masses binds it by roughly 0.055 eV. No positive state was found to be stable in the gap.", "Counting from the valence-band top, the study from r²SCAN+rVV10's energies, in HSE06's gap of 1.8 eV, has (0/−1) shallow, about 0.055 eV from the valence-band top by a hydrogen-like model.", "In DD-RSH-CAM some of the charge is in a band at a charge of 0, so that state is left out.", "The defect's own relaxation in DD-RSH-CAM gained 0.00 eV at −1.", "These further numbers aren't settled. A state at a charge of 0 isn't counted, since some of the charge is in a band. If it is counted, then by DD-RSH-CAM's own states, at 0 and −1, (0/−1) lies 0.23 eV above the valence-band top. The energy of so spread a hole depends on the cell. At its one k-point, the perfect crystal's highest filled level lies 0.14 eV below the valence-band top, and the hole gains up to 0.16 eV by exchange with itself.", "A shallow level's depth isn't the hybrid's own, since the model takes the mass and permittivity that the study in r²SCAN used."]}, "run_times": ["HSE06 single point, with a search for lower states, in our DFT code (54 atoms): 125 s on 8 vCPUs (AMD EPYC).", "HSE06 relaxation, with a search for lower states, in our DFT code (54 atoms): 87 s on 8 vCPUs (AMD EPYC).", "HSE06 band edges of the host in our DFT code (2 atoms): 5 s on 16 vCPUs (AMD EPYC).", "HSE06 relaxation, with a search for lower states, in our DFT code, 2 runs (54 atoms): 12 to 14 s each on one H200.", "DD-RSH-CAM single point, with a search for lower states, in our DFT code (54 atoms): 146 s on 8 vCPUs (AMD EPYC).", "DD-RSH-CAM relaxation, with a search for lower states, in our DFT code (54 atoms): 109 s on 8 vCPUs (AMD EPYC).", "DD-RSH-CAM band edges of the host in our DFT code (2 atoms): 6 s on 16 vCPUs (AMD EPYC).", "DD-RSH-CAM relaxation, with a search for lower states, in our DFT code, 2 runs (54 atoms): 17 to 19 s each on one H200.", "HSE06 single point of a reference in our DFT code, 2 runs (2 atoms): 7 to 18 s each on 8 vCPUs (AMD EPYC).", "r²SCAN+rVV10 single point, with a search for lower states, in our DFT code, 2 runs (54 atoms): 56 to 78 s each on 8 vCPUs (Intel Xeon).", "r²SCAN+rVV10 single point of a reference in our DFT code, 2 runs (2 atoms): 5 to 13 s each on 8 vCPUs (AMD EPYC, Intel Xeon)."]}